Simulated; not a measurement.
{"formula": "Sr2CoO4", "space_group": "P2_1/c", "property": "refractive index and optical absorption", "method": {"name": "r²SCAN+U by independent particles, moved to HSE06's gap, without excitons, local fields, phonons or spin–orbit coupling", "program": "dft", "known_error": "We have no test on magnets, and in our tests on 54 other crystals with direct gaps over 1.2 eV, it missed the refractive index measured below the gap by 3% on average."}, "notes": ["In a magnet one shift for all transitions is crude, and those within an ion's own shell, which colour many such crystals, are missing.", "The onsets share the error of HSE06's gap. In our tests on 44 magnetic insulators of 3d metals, HSE06 missed the measured gap, mostly an edge of absorption, by 0.7 eV on average, and was usually too wide.", "The remaining notes are on the crystal's structure and ground state.", "In our tests on oxides, the gap in r²SCAN with a U missed measured ones by 0.5 eV on average, and was about as often too wide as too narrow.", "r²SCAN+U can choose the wrong magnetic order, or give one to a crystal that really has none."], "values": {"refractive_index_at_long_wavelengths": 2.02, "electronic_permittivity": 4.07, "refractive_index_at_589_nm": 2.14, "refractive_index_at_589_nm_by_polarisation": {"at 3° from c": 2.08, "nearly perpendicular to the bc plane": 2.16, "at 10° from b": 2.17}, "birefringence_at_long_wavelengths": 0.08, "birefringence_at_589_nm": 0.096, "abbe_number": 9.5, "onset_of_direct_absorption_at_1_per_μm_eV": 3.07, "onset_above_band_gap_eV": 0.04, "onset_of_direct_absorption_at_10_per_μm_eV": 3.21, "direct_absorption_at_589_nm_per_μm": 0, "efficiency_of_an_ideal_solar_cell_0.5_μm_thick_by_direct_absorption_percent": 3.8}, "structure": {"cell": {"a": 5.854, "b": 7.226, "c": 11.05, "beta": 116.76}, "sites": [["Sr", "4e", 0.0202, 0.0016, 0.3041], ["Sr", "4e", 0.3008, 0.648, 0.5716], ["Co", "4e", 0.3475, 0.2187, 0.5828], ["O", "4e", 0.1378, 0.1635, 0.1371], ["O", "4e", 0.2667, 0.171, 0.9216], ["O", "4e", 0.271, 0.5185, 0.0626], ["O", "4e", 0.321, 0.7469, 0.305]], "relaxed_in": "r²SCAN+U (U = 2.3 eV on Co)", "starting_structure": "a guess, made by putting other elements into another crystal's structure, and relaxing or resizing it with learned potentials"}, "ground_state": {"method": "r²SCAN+U", "program": "dft", "energy_above_hull_meV_per_atom": 0, "magnetic_order": "antiferromagnetic"}, "notes_on_the_results": {"notes": ["Every transition is moved up by 1.18 eV, which makes the least direct gap 3.04 eV, as in HSE06. That is also its band gap, to within 0.02 eV.", "The transition across r²SCAN+U's least direct gap is forbidden or nearly so: its Kane energy 2|p|²/m is under 0.01 eV. No transition at that point up to 3.0 eV higher has a mean Kane energy of 1 eV.", "The polarisations' onsets lie close together: their spread, from where one reaches 1 per μm to where all do, is 0.03 eV.", "Up to 10 eV, the mean ε₂, smoothed by 0.1 eV, has peaks of 3.9 at 3.9 eV, 3.2 at 4.5 eV and 4.1 at 7.0 eV.", "Sunlight (AM1.5G) offers 1.7 mA/cm² above the band gap of 3.03 eV, of which a film 500 nm thick on a mirror, with no reflection at its front, absorbs 1.5. With only the radiative loss of a perfect absorber with that gap, a film's efficiency would be 3.8%."]}, "run_times": {"this_property": ["HSE06 single point with band energies (56 atoms, 8 k-points, bands at 5 k-points, spin-polarised): 3.8 min on 32 vCPUs (Intel Xeon).", "r²SCAN+U single point with independent-particle optics (56 atoms, 48 k-points, 538 bands, k·p interpolation between the k-points, spin-polarised): 12 min on 16 vCPUs (Intel Xeon).", "r²SCAN+U single point with independent-particle optics (56 atoms, 48 k-points, 1 k-point for the optics, 200 empty bands, spin-polarised): 7.7 min on 16 vCPUs (Intel Xeon).", "Together these used 7.2 vCPU-hours."]}}